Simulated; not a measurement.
{"formula": "Y8Sc", "space_group": "I4/mmm", "property": "a calculation that gave no result", "of": {"calculation": "a calculation of field gradients", "settings": {"element": "Sc", "spin_orbit": false}}, "method": {"name": "a calculation of field gradients, for the crystal as relaxed in r²SCAN", "program": "dft"}, "caution": "The crystal's structure or ground state is in some doubt; see the notes after the results.", "structure": {"cell": {"a": 10.783, "c": 5.071}, "sites": [["Y", "8h", 0.3381, 0.3381, 0], ["Y", "8i", 0.3329, 0, 0], ["Sc", "2a", 0, 0, 0]], "relaxed_in": "r²SCAN", "starting_structure": "a calculated one from the Alexandria database"}, "ground_state": {"method": "r²SCAN", "program": "dft", "energy_above_hull_meV_per_atom": 76, "magnetic_order": "antiferromagnetic"}, "notes_on_the_results": {"notes": ["The electrons settled in another state when they were calculated again.", "The remaining notes are on the crystal's structure and ground state.", "DFT often gives a metal weak moments that the real one lacks, so this one's may not be real.", "In its magnetic order, a distortion shifts atoms by up to 0.03 Å, which is averaged out in the structure that is given."]}, "run_times": {"this_calculation": ["r²SCAN single point with electric field gradients, 3 runs (18 atoms, spin-polarised): from 5.8 min (180 k-points) to 15 min (324 k-points) on 16 vCPUs (AMD EPYC), summing to 28 min."]}}